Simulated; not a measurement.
{"formula": "La6AsP3S2", "space_group": "C2/m", "property": "relaxed structure and formation energy", "method": {"name": "r²SCAN+rVV10", "program": "dft"}, "notes": ["A learned potential took the relaxation's first steps, and DFT finished it. No distortion of lower symmetry was looked for, except any that an order of spins or orbitals brings, so the crystal may be unstable against one.", "The hull is built from a list of measured and predicted phases of these elements, in the same method. Most of those were relaxed by a learned potential and then loosely by DFT, which in a few left the potential's cell as it was.", "The states at the Fermi level are averaged over about 0.1 eV.", "A label such as La1 counts that element's sites, in the structure's order.", "Our list of phases has no other structure of this formula, so none was compared."], "structure": {"cell": {"a": 18.535, "b": 4.248, "c": 8.509, "beta": 103.42}, "sites": [["La", "4i", 0.1649, 0, 0.5865], ["La", "4i", 0.1681, 0, 0.0799], ["La", "4i", 0.4994, 0, 0.2536], ["As", "2a", 0, 0, 0], ["P", "2c", 0, 0, 0.5], ["P", "4i", 0.3329, 0, 0.1686], ["S", "4i", 0.3318, 0, 0.6644]], "relaxed_in": "r²SCAN+rVV10", "before_relaxation": {"source": "a calculated one from the Alexandria database", "space_group": "C2/m", "cell": {"a": 18.566, "b": 4.259, "c": 8.511, "beta": 103.39}, "sites": [["La", "4i", 0.165, 0, 0.5866], ["La", "4i", 0.1683, 0, 0.0799], ["La", "4i", 0.4993, 0, 0.2541], ["As", "2a", 0, 0, 0], ["P", "2c", 0, 0, 0.5], ["P", "4i", 0.3329, 0, 0.1687], ["S", "4i", 0.3318, 0, 0.6644]]}}, "values": {"formation_energy_eV_per_atom": -2.083, "energy_above_hull_meV_per_atom": 6, "cohesive_energy_eV_per_atom": 5.85, "band_gap_eV": 0.0, "states_at_fermi_level_per_eV_per_atom": 0.31, "unenhanced_sommerfeld_coefficient_mJ_per_K2_per_mol_of_atoms": 0.72, "density_g_per_cm3": 5.43, "volume_Å3_per_atom": 27.16, "magnetic_order": "none", "dimensions_of_bonding": 3, "is_polar": false, "nearest_neighbours_Å": {"La–P": 2.97, "La–S": 3.01, "La–As": 3.03}, "neighbours": {"La1": "3 P at 2.97 Å and 3 S (1 at 3.01 and 2 at 3.02 Å) [LaP₃S₃ octahedron]", "La2": "3 P (1 at 2.97 and 2 at 2.99 Å), 1 As at 3.03 Å and 2 S at 3.04 Å [LaP₃AsS₂ octahedron]", "La3": "3 P (2 at 2.98 and 1 at 3.00 Å), 2 As at 3.03 Å and 1 S at 3.04 Å [LaP₃As₂S octahedron]", "As": "6 La at 3.03 Å", "P1 and P2": "6 La at 2.97 to 3.00 Å", "S": "6 La (1 at 3.01, 2 at 3.02 and 3 at 3.04 Å)"}, "lowest_mixture_of_other_formulas": [{"formula": "La3P2S", "space_group": "Immm", "share_of_atoms": 0.75, "formation_energy_eV_per_atom": -2.094, "structure_is_from": "Alexandria"}, {"formula": "La3As2S", "space_group": "Immm", "share_of_atoms": 0.25, "formation_energy_eV_per_atom": -2.078, "structure_is_from": "Alexandria"}], "energy_above_that_mixture_meV_per_atom": 6}, "notes_on_the_results": {"notes": ["Through its 3 P and 3 S, La1 shares edges with 12 La, and corners with 6 La (La–P/S–La 179 to 180°). Through its 1 As, 3 P and 2 S, La2 shares edges with 12 La, and corners with 6 La (La–P/As/S–La 179 to 180°). Through its 2 As, 3 P and 1 S, La3 shares edges with 12 La, and corners with 6 La (La–P/S/As–La 179 to 180°).", "The formation energy is relative to double hcp La, grey As, black P (measured enthalpies usually start from red P or else from white P, which lies higher) and orthorhombic S₈.", "No lower state came from starting with parallel spins."], "on_the_method": {"known_error": "On compounds with a large volume per atom in our tests, it missed measured formation enthalpies by 0.06 eV per atom and volumes by 1.7% on average. Its competing phases and elements may have used any of our builds. Put on one zero, their energies agreed within 0.13 meV per atom in nine of ten, but about one magnetic run in fifty ended in another state."}}, "run_times": {"relaxation_and_ground_state": ["The learned potential PET-MAD, first guess at the structure, which DFT may not use (12 atoms): 12 s on 4 vCPUs (AMD EPYC).", "r²SCAN+rVV10 single point (12 atoms, 36 k-points, spin-polarised): 24 s on 4 vCPUs (AMD EPYC).", "r²SCAN+rVV10 single point, 4 runs (12 atoms): from 7 s (108 k-points, light settings) to 16 s (288 k-points) on 16 vCPUs (AMD EPYC), summing to 46 s.", "r²SCAN+rVV10 relaxation (12 atoms, 135 k-points, 4 steps): 17 s on 16 vCPUs (AMD EPYC).", "r²SCAN+rVV10 single point with band energies (12 atoms, 135 k-points, bands at 225 k-points): 19 s on 16 vCPUs (AMD EPYC).", "Together these used 24 vCPU-minutes."]}}